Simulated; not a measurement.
{"material": "amorphous Ge₀.₇Hf₀.₃O₂ on GaN", "family": "amorphous insulators on GaN and silicon carbide", "design": {"channel": "GaN", "host": "Ge", "guest": "Hf", "share": 0.3, "nitrogen": 0}, "what": "band alignment of amorphous Ge₀.₇Hf₀.₃O₂ on GaN(0001)", "method": "The line-up is the mean of 10 stacks in r²SCAN, and the insulator's edges are the median of 6 vibrating cells in dielectric-dependent PBE0. All were quenched with the learned potential PET-MAD. The channel's edges are HSE06's, with spin–orbit coupling. The code is our DFT code, but for the channel's lattice and spin–orbit shift and the permittivity, which are VASP's. The interfaces are abrupt, with no interlayer. A stack has a gap if r²SCAN gives it over 0.3 eV at its one k-point. The others are averaged in, and the barriers are unsound if they are the majority. The optical permittivity is from r²SCAN in VASP.", "check_against_measurements": {"summary": "Barriers for holes were compared with 18 photoemission values from three groups, mostly of simple oxides on GaN. A change of insulator within one group's values was 0.63 eV off, against 1.03 eV for predicting no change, but among the metal oxides alone it was hardly better than predicting no change. Barriers for electrons failed the same check (1.6 eV off, no better than no change), and oxynitrides, the interface's own dipole and the other properties are unchecked.", "properties": {"barrier for holes": {"bar": "missed, with an error in a change of 0.63 eV, where 0.5 was allowed and predicting no change gives 1.03", "least_change_taken_as_resolved": "0.65 eV"}}, "failed": {"barrier for electrons": "an error in a change of 1.63 eV, against a bar of 0.50 and 1.60 for predicting no change"}}, "known_limit": "Against 12 measured cases on GaN and SiC, ten of this method's conduction edges were within about 0.8 eV, as often high as low. MgO's was about 3 eV too low, and that of an oxide of Al and Ti 1.5 eV too high. So a change in the barrier for electrons between insulators was no better than predicting none.", "caveats": ["By our own rule, a cell is partly crystallised if its cations' strongest Bragg peak is over half a perfect crystal's. Glassy ones have 0.15 to 0.4 of it, and some lie between.", "The hybrid's gaps of these glasses can miss those of real films by about 2 eV either way. Silica's is 9.9 eV against a measured 8.9 (Afanas'ev and Stesmans, 2000), and MgO's barriers on GaN are 2.3 eV for holes and 0.1 for electrons, against a measured 1.2 and 2.8 (Supardan and colleagues, 2019)."], "percent_of_stacks_with_a_gap": 90.0, "channel_gap_ev": 3.154, "values": {"electron_barrier_ev": 1.498, "hole_barrier_ev": 1.935, "insulator_gap_ev": 6.586, "density_g_cm3": 4.698, "optical_permittivity": 2.821}, "standard_errors_of_sampling": {"electron_barrier_ev": 0.151, "hole_barrier_ev": 0.158, "insulator_gap_ev": 0.089, "density_g_cm3": 0.081, "optical_permittivity": 0.035}, "partly_crystallised_but_counted_with_the_rest": {"stacks": "0 of 10", "cells_of_the_glass": "0 of 6"}, "definitions": "The barrier for holes is the channel's valence edge less the insulator's, and that for electrons is the insulator's conduction edge less the channel's. By our own rule, the glass's valence edge passes over one filled level for every 20 anions, which in oxides usually puts it 0.2 to 0.7 eV under the highest, and with nitrogen can put it further. Its conduction edge passes over up to as many empty levels that are spread over fewer than ten atoms.", "run_times": ["r²SCAN and HSE06 on the channel's crystal in our DFT code (4 atoms): 11 s on 16 vCPUs (Intel Xeon).", "melt, quench and vibrations of the glass with PET-MAD, 6 runs (111 atoms): 2,242 to 2,909 s each on 4 vCPUs (AMD EPYC).", "r²SCAN relaxation of the glass in our DFT code, 6 runs (111 atoms): 162 to 898 s each on 16 vCPUs (AMD EPYC).", "levels of the glass in our DFT code, once with HSE06 and twice with dielectric-dependent PBE0, 6 runs (111 atoms): 508 to 974 s each on 16 vCPUs (AMD EPYC).", "melt and quench of the insulator on the channel with PET-MAD, 10 runs (297 atoms): 1,181 to 2,444 s each on 16 vCPUs (AMD EPYC, Intel Xeon).", "r²SCAN relaxation of the stack in our DFT code, 10 runs (387 atoms): 442 to 1,421 s each on 16 vCPUs (AMD EPYC, Intel Xeon)."]}